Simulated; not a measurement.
{"formula": "Hf3Sn2S8", "space_group": "C2/m", "property": "refractive index and optical absorption", "method": {"name": "r²SCAN by independent particles, moved to HSE06's gap, without excitons, local fields, phonons or spin–orbit coupling", "program": "dft", "known_error": "In our tests on 54 crystals with direct gaps over 1.2 eV, it missed the refractive index measured below the gap by 3% on average, while Abbe numbers were about a quarter too high, and absorption near the edge was often only half the measured."}, "notes": ["Local fields would lower the index and the absorption most for light polarised perpendicular to its layers. In our tests on four layered semiconductors, that index less the one within the layers was 0.2 to 0.6 too high, so a large birefringence may be half the real one, and a small one many times too small or of the wrong sign.", "The onsets share the error of HSE06's gap. In our tests on 150 semiconductors to which it gave 1 to 4 eV, HSE06 missed the measured gap by 0.3 eV on average, and was up to about 1 eV too narrow in ionic ones.", "Coordinates of k are in the reciprocal axes of the conventional cell."], "structure": {"cell": {"a": 14.277, "b": 7.403, "c": 6.442, "beta": 108.07}, "sites": [["Hf", "2a", 0, 0, 0], ["Hf", "4h", 0, 0.2565, 0.5], ["Sn", "4i", 0.2902, 0, 0.8552], ["S", "4i", 0.1021, 0, 0.3994], ["S", "4i", 0.3886, 0, 0.5552], ["S", "8j", 0.1069, 0.2353, 0.8976]], "relaxed_in": "r²SCAN", "starting_structure": "a calculated one from the Alexandria database"}, "values": {"refractive_index_at_long_wavelengths": 2.95, "electronic_permittivity": 8.69, "refractive_index_at_589_nm": 3.74, "refractive_index_at_589_nm_by_polarisation": {"at 4° from c": 3.6, "along b": 3.59, "nearly perpendicular to the bc plane": 4.02}, "birefringence_at_long_wavelengths": 0.112, "birefringence_at_589_nm": 0.43, "abbe_number": null, "onset_of_direct_absorption_at_1_per_μm_eV": 1.79, "onset_above_band_gap_eV": 0.51, "onset_of_direct_absorption_at_10_per_μm_eV": 2.19, "direct_absorption_at_589_nm_per_μm": 7.6, "efficiency_of_an_ideal_solar_cell_0.5_μm_thick_by_direct_absorption_percent": 18.9}, "ground_state": {"method": "r²SCAN", "program": "dft", "energy_above_hull_meV_per_atom": 64, "magnetic_order": "none"}, "notes_on_the_results": {"notes": ["Every transition is moved up by 0.44 eV, which makes the least direct gap 1.62 eV, as in HSE06. The band gap in HSE06 is 1.28 eV, and without phonons nothing is absorbed between the two.", "The transition across r²SCAN's least direct gap, at the zone-boundary point k = (1, 0, 0), is weak: its Kane energy 2|p|²/m is 0.54 eV, as a mean over polarisations. The first transition at that point whose mean Kane energy is 1 eV or more lies 0.59 eV higher.", "Some polarisation reaches 1 per μm at 1.65 eV, and at 2.04 eV all of them do, a spread of 0.39 eV. The first polarisation lies at 4° from c and the last along b, 90° apart.", "Up to 9 eV, the mean ε₂, smoothed, has a peak of 10 at 3.5 eV.", "Light of 589 nm lies above the direct gap, so the index there is the real part of a complex one, which we haven't tested and which can change fast with the wavelength. The mean index doesn't rise from 656 nm to 486, where it is 3.52 and 3.51, so it has no Abbe number.", "Sunlight (AM1.5G) offers 36.4 mA/cm² above the band gap of 1.28 eV, of which a film 500 nm thick on a mirror, with no reflection at its front, absorbs 21.2 by direct transitions. With only the radiative loss of a perfect absorber with that gap, a film's efficiency would be 18.9%. With so indirect a gap a real film also absorbs with a phonon's help, as silicon does, and could be far more efficient.", "The remaining notes are on the crystal's structure and ground state.", "At its size, the gap in r²SCAN is typically 20 to 40% too narrow, by our tests, and can be under half the real one."]}, "run_times": {"this_property": ["HSE06 single point with band energies (13 atoms, 48 k-points, bands at 2 k-points): 41 s on 16 vCPUs (AMD EPYC).", "r²SCAN single point with independent-particle optics, 2 runs (13 atoms, 120 k-points): 61 s (1 k-point for the optics, 35 empty bands) and 17 min (75 empty bands) on 4 vCPUs (AMD EPYC).", "Together these used 83 vCPU-minutes."]}}